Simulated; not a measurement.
{"formula": "Sr2LaMn2O7", "space_group": "I4/mmm", "property": "relaxed structure and formation energy", "method": {"name": "r²SCAN+U (U = 1.7 eV on Mn)", "program": "dft", "known_error": "On oxides and halides with a U in our tests, it missed measured formation enthalpies by 0.03 eV per atom and volumes by 1% on average. Its competing phases and elements may have used one too. Put on one zero, their energies agreed within 0.13 meV per atom in nine of ten, but about one magnetic run in fifty ended in another state."}, "notes": ["A learned potential took the relaxation's first steps, and DFT finished it. No distortion of lower symmetry was looked for, except any that an order of spins or orbitals brings, so the crystal may be unstable against one.", "The hull is built from a list of measured and predicted phases of these elements, in the same method. Most of those were relaxed by a learned potential and then loosely by DFT, which in a few left the potential's cell as it was.", "The energies of the metals with a U, and of O₂, F₂ and Cl₂, each have a shift that is fitted to measured formation enthalpies.", "The states at the Fermi level are averaged over about 0.1 eV.", "A label such as O1 counts that element's sites, in the structure's order.", "The formation energy is relative to fcc Sr (ferromagnetic in r²SCAN, unlike the real metal; the moments lower that metal by about 8 meV per Sr atom), double hcp La, Mn's fitted energy and O₂'s fitted energy.", "The relaxed crystal is itself among the listed phases, one from the Materials Project.", "r²SCAN+U can choose the wrong magnetic order, or give one to a crystal that really has none."], "caution": "Some of these results are doubtful; see the notes after them.", "values": {"formation_energy_eV_per_atom": -2.876, "energy_above_hull_meV_per_atom": 0, "band_gap_eV": 0.0, "states_at_fermi_level_per_eV_per_atom": 0.07, "unenhanced_sommerfeld_coefficient_mJ_per_K2_per_mol_of_atoms": 0.16, "density_g_per_cm3": 5.92, "volume_Å3_per_atom": 12.52, "magnetic_order": "ferromagnetic", "kind_of_order_is_decided_in_this_method": false, "net_moment_μB_per_formula_unit": 7.0, "dimensions_of_bonding": 3, "is_polar": false, "nearest_neighbours_Å": {"Mn–O": 1.9, "Sr–O": 2.47, "La–O": 2.67}, "neighbours": {"Sr": "9 O (1 at 2.47, 4 at 2.66 and 4 at 2.75 Å)", "La": "12 O (8 at 2.67 and 4 at 2.74 Å) [LaO₁₂ cuboctahedron]", "Mn": "6 O (1 at 1.90, 4 at 1.94 and 1 at 1.96 Å) [MnO₆ octahedron, angles 87 to 93°]", "O1": "2 Mn at 1.96 Å (180° apart) and 4 La at 2.74 Å", "O2": "1 Mn at 1.90 Å and 5 Sr (1 at 2.47 and 4 at 2.75 Å)", "O3": "2 Mn at 1.94 Å (173° apart), 2 Sr at 2.66 Å and 2 La at 2.67 Å"}, "shortest_distances_of_other_pairs_Å": {"Sr–Mn": 3.23, "La–Mn": 3.37, "Sr–La": 3.67, "Sr–Sr": 3.82, "La–La": 3.87, "Mn–Mn": 3.87}, "lowest_mixture_of_other_formulas": [{"formula": "Sr3LaMn2O8", "space_group": "Amm2", "share_of_atoms": 0.449, "formation_energy_eV_per_atom": -2.913, "structure_is_from": "the Materials Project"}, {"formula": "SrLa2Mn3O9", "space_group": "P-3c1", "share_of_atoms": 0.385, "formation_energy_eV_per_atom": -2.884, "structure_is_from": "Alexandria"}, {"formula": "Sr7Mn4O15", "space_group": "P2_1/c", "share_of_atoms": 0.167, "formation_energy_eV_per_atom": -2.709, "structure_is_from": "the Materials Project"}], "energy_above_that_mixture_meV_per_atom": -8}, "structure": {"cell": {"a": 3.874, "c": 20.016}, "sites": [["Sr", "4e", 0, 0, 0.1834], ["La", "2a", 0, 0, 0], ["Mn", "4e", 0, 0, 0.402], ["O", "2b", 0, 0, 0.5], ["O", "4e", 0, 0, 0.3068], ["O", "8g", 0, 0.5, 0.0921]], "relaxed_in": "r²SCAN+U (U = 1.7 eV on Mn)", "before_relaxation": {"source": "a calculated one from the Alexandria database", "space_group": "I4/mmm", "cell": {"a": 3.921, "c": 20.211}, "sites": [["Sr", "4e", 0, 0, 0.1835], ["La", "2a", 0, 0, 0], ["Mn", "4e", 0, 0, 0.4019], ["O", "2b", 0, 0, 0.5], ["O", "4e", 0, 0, 0.306], ["O", "8g", 0, 0.5, 0.0916]]}}, "notes_on_the_results": {"notes": ["Through its 9 O, Sr shares faces with 4 Sr, 1 La and 4 Mn, edges with 4 Sr, and corners with 4 Sr, 4 La and 1 Mn. Through its 12 O, La shares faces with 2 Sr, 4 La and 8 Mn, and corners with 8 Sr and 4 La. Through its 6 O, Mn shares faces with 4 Sr and 4 La, and corners with 1 Sr and 5 Mn (Mn–O–Mn 173 to 180°).", "Another structure of this formula, one from the Materials Project in space group I4mm, lies 20 meV per atom above the crystal.", "The magnetic order is undecided, since the lowest states are too close to rank with confidence.", "The Mn ions lie on a symmetry axis and, by a rough count from the net moment, may have their d level partly filled, and no run started from a Jahn–Teller distortion that alternates from ion to ion. So r²SCAN+U could have missed a gap that needs such a distortion, or an order of the orbitals or charges.", "Occupations of the d shells' natural orbitals, out of 1 for each spin, with U = 1.7 eV on Mn: Mn, majority 1.00, 0.99 × 2, 0.70, 0.56 and minority 0.26, 0.22, 0.11 × 2, 0.10.", "The electrons with a U may settle in several states, and this is the lowest that a search found in this cell.", "The crystal comes out as a metal with its U, which suits insulators: a U favours moments, and an order of charges or orbitals that would open a gap can be missed."]}, "run_times": {"relaxation_and_ground_state": ["The learned potential PET-OMat, first guess at the structure, which DFT may not use (12 atoms): 8 s on 4 vCPUs (AMD EPYC).", "r²SCAN+U single point, 7 runs (12 atoms, spin-polarised): from 8 s (49 k-points, light settings) to 27 s (243 k-points, light settings) on 4 vCPUs (AMD EPYC), summing to 99 s.", "r²SCAN+U single point, 11 runs (spin-polarised): from 10 s (12 atoms, 576 k-points, light settings) to 42 s (48 atoms, 144 k-points, light settings) on 16 vCPUs (AMD EPYC), summing to 2.8 min.", "r²SCAN+U search for the lowest filling of the orbitals, 2 runs (12 atoms, 25 k-points, spin-polarised, light settings): 9 to 29 s each on 4 vCPUs (AMD EPYC).", "r²SCAN+U relaxation, 2 runs (spin-polarised): 12 s (12 atoms, 256 k-points, 6 steps) and 23 s (24 atoms, 128 k-points, 5 steps) on 16 vCPUs (AMD EPYC).", "r²SCAN+U single point with band energies, 2 runs (12 atoms, 784 k-points, spin-polarised): 13 s (bands at 7 k-points) and 25 s (bands at 157 k-points) on 16 vCPUs (AMD EPYC).", "Together these used 74 vCPU-minutes."]}}